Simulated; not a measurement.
{"formula": "CuIn3P2S2", "space_group": "P-4m2", "property": "piezoelectric response", "method": {"name": "r²SCAN, from the Berry phases and stresses of strained cells, the Born charges and the vibrations at Γ, at 0 K", "program": "dft", "known_error": "In our tests of r²SCAN on three crystals like wurtzite, d₃₃ was 2 to 20% from the measured one, and a soft crystal's coefficients, or those whose electrons' and atoms' parts largely cancel, can be much further off."}, "notes": ["The coefficients are the independent ones of one domain, in Voigt's notation, with x along a and y in the plane of a and b. e is for a held strain, and d for a free crystal.", "The remaining notes are on the crystal's structure and ground state.", "r²SCAN puts Cu's and Ag's filled d levels too high, so such a compound's gap is typically 0.6 to 1.1 eV too narrow, and can close."], "caution": "Some of these results are doubtful; see the notes after them.", "structure": {"cell": {"a": 4.082, "c": 11.261}, "sites": [["Cu", "1a", 0, 0, 0], ["In", "1d", 0, 0, 0.5], ["In", "2f", 0.5, 0.5, 0.2325], ["P", "2g", 0, 0.5, 0.3658], ["S", "2g", 0, 0.5, 0.8981]], "relaxed_in": "r²SCAN", "starting_structure": "a calculated one, made by putting other elements into a structure from the Materials Project or the Crystallography Open Database and relaxing it with the learned potential PET-OMat"}, "values": {"largest_longitudinal_e_C_per_m2": null, "largest_longitudinal_d_pC_per_N": null, "largest_shear_d_pC_per_N": null, "size_of_hydrostatic_d_pC_per_N": null, "largest_longitudinal_g_mV_m_per_N": null, "largest_thickness_coupling_k2_percent": null, "largest_shear_thickness_coupling_k2_percent": null, "largest_clamped_film_e31f_C_per_m2": null, "largest_harvesting_figure_GPa": null, "e_C_per_m2": null, "d_pC_per_N": null}, "ground_state": {"method": "r²SCAN", "program": "dft", "energy_above_hull_meV_per_atom": 15, "magnetic_order": "none"}, "notes_on_the_results": {"notes": ["The numbers that follow are only as calculated, and are too unsure to count as results. In r²SCAN the least direct gap is only 0.29 eV, which is too small for us to rely on the response to a field.", "Piezoelectric stress coefficients, with x along a and y in the plane of a and b: e₁₅ = 0.19 and e₃₁ = 0.06 C/m². Strain coefficients, for a free crystal, as calculated but too unsure to count: d₁₅ = 4.9 and d₃₁ = 0.6 pC/N.", "Elastic constants, with the atoms free and no field: C₁₁ = 123, C₁₂ = 33.9, C₁₃ = 57.3, C₃₃ = 90.9, C₄₄ = 39.5 and C₆₆ = 18.7 GPa.", "The longitudinal e is largest in size along (x, y, z) = (0.82, 0.00, 0.58), at +0.17 C/m². Of that, −0.83 comes from the electrons with the atoms held, and +1.00 from the atoms' shifts.", "A plate's most nearly longitudinal thickness vibration has a coupling k² of up to 0.2%, with the plate's normal along (x, y, z) = (0.81, 0.00, 0.58). Along it, the static permittivity with the cell held is 13.2, and the stiffness against stretching is 125 GPa. A shear thickness vibration's k² is up to 0.8%, with the normal along a. Its motion is along (x, y, z) = (0.00, 0.00, 1.00), with an e of 0.19 C/m² in size and a stiffness at zero field of 39.5 GPa. The static permittivity along that normal is 13.2.", "In a film that its substrate holds in the plane, the transverse coefficient e₃₁,f, which is the charge on its faces for a stretch in the plane, is up to 0.19 C/m² in size, with the film's normal along the lattice's [110]. With that normal, e₃₁,f is −0.19 C/m² for a stretch along (x, y, z) = (−0.50, 0.50, 0.71), against +0.19 for one across that. Of the −0.19, +0.73 comes from the electrons with the atoms held, and −0.92 from the atoms' shifts. The harvesting figure e₃₁,f²/ε is up to 0.3 GPa, with the normal along the lattice's [110], where the film's relative permittivity is 13.2.", "In size, the largest longitudinal d is 2.1 pC/N, along (x, y, z) = (0.82, 0.00, 0.58). The largest voltage coefficient g of a plate with electrodes on its faces, which is d over the free crystal's permittivity, both along its normal, is 18.0 mV m/N, along (x, y, z) = (0.82, 0.00, 0.58). The largest shear coefficient of any cut is 4.9 pC/N in size, with the field along a, and the shear in a plane that contains the field. The crystal isn't polar, so an equal pressure on all sides gives no polarisation.", "The electrons' and the atoms' parts largely cancel, so e and the figures that follow from it are rough."]}, "run_times": {"this_property": ["r²SCAN DFPT Γ-point phonons, permittivity and Born charges with their ground state (8 atoms, 196 k-points, 2,304-point k-mesh for the density and further k-points of its own for the field's response): 58 s on 16 vCPUs (AMD EPYC).", "r²SCAN single point with Berry-phase polarisation, 3 runs (8 atoms, 484 k-points): 56 to 80 s each on 4 vCPUs (AMD EPYC), summing to 3.6 min.", "r²SCAN single point with Berry-phase polarisation, 2 runs (8 atoms, 484 k-points): 28 to 30 s each on 16 vCPUs (AMD EPYC).", "Together these used 45 vCPU-minutes."]}}